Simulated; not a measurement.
{"formula": "RbBiSnBr6", "space_group": "P312", "property": "effective masses", "method": {"name": "r²SCAN+rVV10 without spin–orbit coupling or phonons, as the bare bands' conductivity masses, averaged over each edge's carriers at 300 K", "program": "The DFT code and BoltzTraP2 26.3.1"}, "notes": ["A carrier's mass is the harmonic mean over directions.", "The distance to the next band is the least at one k-point, among the states within 0.1 eV of the edge.", "Spin–orbit coupling on its heavy atoms can change the masses markedly.", "Coordinates of k are in the reciprocal axes of the conventional cell.", "The remaining notes are on the crystal's structure and ground state.", "Without spin–orbit coupling, the gap in r²SCAN+rVV10 of a compound of Pb, Bi or Po can be far wider than the real one, as it is in PbTe and Bi₂Te₃.", "With spin–orbit coupling a gap in r²SCAN+rVV10 is usually too narrow, so it needn't be nearer the real one than the gap without."], "caution": "Some of these results are doubtful; see the notes after them.", "structure": {"cell": {"a": 7.546, "c": 7.098}, "sites": [["Rb", "1a", 0, 0, 0], ["Bi", "1d", "1/3", "2/3", 0.5], ["Sn", "1f", "2/3", "1/3", 0.5], ["Br", "6l", 0.0108, 0.3801, 0.2595]], "relaxed_in": "r²SCAN+rVV10", "starting_structure": "a calculated one from the Alexandria database"}, "values": {"electron_mass_mₑ": 0.72, "electron_masses_by_direction_mₑ": {"in the ab plane": 0.59, "along c": 1.3}, "electron_density_of_states_mass_mₑ": 0.7, "effective_density_of_conduction_states_at_300_K_per_cm3": 1.5e+19, "conduction_bottom_at": "A", "distance_to_the_next_conduction_band_eV": 0.42, "hole_mass_mₑ": 4.8, "hole_masses_by_direction_mₑ": {"in the ab plane": 5.9, "along c": 3.4}, "hole_density_of_states_mass_mₑ": 6.1, "effective_density_of_valence_states_at_300_K_per_cm3": 3.8e+20, "valence_top_at": "near k = (0.67, −0.33, 0.26)", "distance_to_the_next_valence_band_eV": 0.84}, "ground_state": {"method": "r²SCAN+rVV10", "program": "dft", "energy_above_hull_meV_per_atom": 44, "magnetic_order": "none"}, "notes_on_the_results": {"on_the_method": {"known_error": "We have no test on bands as narrow as its holes', whose masses depend strongly on the functional, and whose real carriers often hop as small polarons."}}, "run_times": {"this_property": ["r²SCAN+rVV10 single point with band energies, 2 runs (9 atoms, 36 k-points): 10 s (bands at 1 k-point) and 33 s (bands at 24 k-points) on 4 vCPUs (Intel Xeon).", "r²SCAN+rVV10 single point with band energies, 4 runs (9 atoms, 36 k-points): from 13 s (bands at 99 k-points) to 24 s (bands at 320 k-points) on 16 vCPUs (Intel Xeon), summing to 81 s.", "BoltzTraP2, band interpolation and Boltzmann transport (9 atoms, 2 bands, 236 irreducible k-points): 3 s on 4 vCPUs (Intel Xeon).", "Together these used 25 vCPU-minutes."]}}